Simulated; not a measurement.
{"formula": "BaZnO2", "space_group": "Cmcm", "property": "band gap", "method": {"name": "HSE06, without phonons or spin–orbit coupling, but for the values that name the coupling", "program": "dft", "known_error": "In our tests on 31 oxides and halides of Zn, Cd, Ga, In, Ge, Sn or Sb, HSE06's gap was nearly always narrower than the measured one, by 0.55 eV on average."}, "caution": "The crystal's structure or ground state is in some doubt; see the notes after the results.", "values": {"band_gap_eV": 3.87, "gap_type": "direct", "valence_top_at": "Γ", "conduction_bottom_at": "Γ", "least_direct_gap_eV": 3.87, "band_gap_with_spin_orbit_eV": 3.87}, "structure": {"cell": {"a": 3.478, "b": 11.986, "c": 5.945}, "sites": [["Ba", "4c", 0, 0.3728, 0.25], ["Zn", "4c", 0, 0.1073, 0.25], ["O", "4a", 0, 0, 0], ["O", "4c", 0, 0.691, 0.25]], "relaxed_in": "r²SCAN", "starting_structure": "a calculated one from the Alexandria database"}, "ground_state": {"method": "r²SCAN", "program": "dft", "energy_above_hull_meV_per_atom": 6, "band_gap_eV": 2.82, "magnetic_order": "none"}, "notes_on_the_results": {"notes": ["Spin–orbit coupling doesn't change the gap in r²SCAN on this structure, and so is taken not to change HSE06's.", "The remaining notes are on the crystal's structure and ground state.", "The crystal lies 6 meV per atom above another structure of this formula, a measured one (COD 1540010) in space group P3_121."]}, "run_times": {"this_property": ["HSE06 single point with band energies (8 atoms, 80 k-points, bands at 1 k-point): 13 s on 16 vCPUs (AMD EPYC).", "r²SCAN+SOC single point with band energies (8 atoms, 80 k-points, with a search for the band edges over many further k-points): 5 s on 16 vCPUs (AMD EPYC).", "Together these used 4.8 vCPU-minutes.", "Of these, the runs added for a study of the band edges with spin–orbit coupling (methods run: r²SCAN+SOC) used 80 vCPU-seconds.", "A calculation may also rest on runs that weren't added for it."]}}